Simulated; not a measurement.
{"material": "amorphous Ti₃₈Ba₃₁Nb₃₁ oxide", "family": "optical oxide films and glasses", "design": {"base": "Nb", "second": "Ti", "second_percent": 38, "third": "Ba", "third_percent": 31, "fourth": null, "fourth_percent": 0}, "nominal_atomic_percent": {"Ba": 10.9, "Nb": 10.9, "O": 64.85, "Ti": 13.36}, "method": "One cell of this glass, which learned potentials quenched from the melt and DFT then relaxed. One cell's values scatter about the glass's. Springs kept the hot anions from pairing. So fast a quench leaves more disorder than a real glass has, and the composition may really crystallise or unmix. VASP then calculated the cells in r²SCAN+rVV10 at one k-point, without spin. A cell counts as relaxed if no force is over 0.15 eV/Å. A learned potential proposes how the ions follow a strain or a field, and directions in which it slides are pinned. That can leave one cell's modulus a fifth too high. The moduli are Voigt's averages, an upper bound. Neighbours are counted within 1.32 times the cation's usual distance to its three nearest anions, and their means are over the cations. The mean bond length averages each kind of bond's median. The formation energy is from the elements' crystals and molecules, whose runs had their own cutoff and k-meshes, with no correction. The electrons' responses are plain r²SCAN's. The spectrum is of independent electrons on a finer mesh, with the empty bands raised by HSE06's shift. Tauc's line is fitted where α is 30,000 to 200,000 per cm, and no gap is given where it ends well below the cells' lowest transitions. The index is at 633 nm, from ε∞ in a finite field, with that spectrum's dispersion.", "check_against_measurements": {"summary": "Against measurements on dense films and bulk glasses of oxides and oxynitrides, this method's mean error, and its root-mean-square error in a change, were: density 1% low and 5% (45 cases); Young's modulus 18% low and 21% (29 cases); index 1% high and 3% (34 cases); dielectric constant κ 3% low and 37% (76 cases); Tauc gap 13% low and 23% (31 cases, and 1 with no value). Over amorphous materials of all sorts, they were 1% high and 2% for 50 bond lengths, and 1% high and 13% for 53 coordination numbers. No formation energy or thermal conductivity was compared.", "properties": {"density": {"bar": "met", "least_change_taken_as_resolved": "12%"}, "Young's modulus": {"bar": "missed, with an error in a change of 21% (23% among films), against a bar of 11% and 64% for predicting no change", "least_change_taken_as_resolved": "26%"}, "refractive index": {"bar": "missed, with an error in a change of 4.1% among films, against a bar of 3.5% and 19% for predicting no change", "least_change_taken_as_resolved": "7%"}, "dielectric constant κ": {"bar": "missed, with an error in a change of 37% (45% among films), against a bar of 15% and 90% for predicting no change", "least_change_taken_as_resolved": "57%"}, "Tauc gap": {"bar": "missed, with an error in a change of 23%, against a bar of 9% and 39% for predicting no change", "least_change_taken_as_resolved": "26%"}, "mean bond length": {"bar": "missed, with an error in a change of 2.7% among films, against a bar of 2% and 22% for predicting no change", "least_change_taken_as_resolved": "4%"}, "mean coordination number": {"bar": "missed, with an error in a change of 13% (15% among films), against a bar of 10% and 69% for predicting no change", "least_change_taken_as_resolved": "17%"}}}, "atoms_in_the_cell": {"Ba": 11, "Nb": 12, "O": 67, "Ti": 13}, "density_g_per_cm3": 4.67, "youngs_modulus_gpa": 58.893, "mean_coordination": 6.333, "mean_bond_length_angstrom": 2.297, "formation_energy_ev_per_atom": -3.218, "static_dielectric_constant": 19.055, "refractive_index": 2.06, "tauc_gap_ev": 4.463, "bulk_modulus_gpa": 63.779, "shear_modulus_gpa": 21.875, "electronic_dielectric_constant": 4.065, "hse06_gap_between_levels_at_gamma_ev": 4.407, "failures": [], "structure_from_the_learned_potential": {"cubic_cell_side_angstrom": 11.542, "positions_angstrom": {"Ba": [[8.869, 0.852, 10.642], [2.646, 2.607, 10.334], [9.764, 10.481, 6.402], [3.111, 6.742, 4.925], [6.011, 4.386, 7.634], [3.466, 3.132, 3.275], [2.825, 11.086, 6.815], [4.968, 10.684, 11.444], [5.999, 9.621, 3.617], [0.676, 7.412, 1.541], [9.785, 4.305, 0.786]], "Nb": [[2.634, 3.858, 7.056], [2.202, 10.327, 2.951], [0.269, 7.946, 8.136], [6.479, 1.917, 2.247], [5.154, 8.476, 7.455], [6.541, 7.181, 11.172], [0.113, 4.38, 4.92], [8.921, 11.515, 2.95], [0.358, 0.733, 0.883], [1.212, 10.475, 10.132], [0.178, 1.9, 7.819], [5.908, 3.518, 11.302]], "O": [[0.433, 5.304, 3.448], [1.881, 9.152, 8.622], [10.605, 6.492, 10.693], [7.88, 7.622, 9.873], [8.744, 7.703, 5.795], [6.784, 11.371, 9.729], [1.507, 6.72, 9.245], [5.345, 5.723, 4.115], [0.825, 10.224, 1.735], [4.594, 8.89, 5.763], [5.443, 0.536, 6.611], [6.362, 5.262, 10.629], [7.582, 2.801, 0.343], [11.386, 8.943, 9.861], [1.807, 11.402, 4.479], [5.393, 6.515, 1.353], [7.848, 0.563, 7.188], [2.25, 8.575, 3.431], [9.753, 8.262, 8.286], [6.864, 8.703, 0.868], [5.548, 2.696, 9.761], [8.181, 4.927, 3.473], [4.787, 10.12, 8.384], [1.337, 0.286, 8.871], [7.4, 7.333, 3.379], [7.608, 2.92, 5.714], [2.011, 0.313, 11.455], [3.912, 10.666, 2.354], [7.694, 11.41, 4.642], [9.989, 0.498, 1.516], [10.693, 3.269, 6.831], [11.177, 11.09, 10.981], [9.922, 7.221, 2.946], [2.787, 6.925, 11.433], [7.217, 0.176, 1.829], [11.445, 2.256, 0.05], [1.08, 1.381, 2.575], [6.092, 3.892, 2.164], [2.712, 9.423, 10.881], [2.356, 2.04, 7.413], [10.355, 1.096, 8.614], [4.066, 4.105, 0.32], [8.061, 6.441, 0.914], [11.14, 6.089, 7.84], [0.932, 3.645, 8.696], [9.646, 8.714, 0.45], [0.393, 8.692, 6.521], [8.323, 2.178, 3.129], [0.991, 4.741, 11.305], [1.412, 5.154, 6.158], [2.89, 5.645, 2.457], [3.753, 7.441, 8.078], [8.702, 9.696, 2.86], [8.379, 5.639, 7.682], [10.086, 4.27, 9.493], [1.387, 2.841, 4.891], [7.132, 9.347, 7.534], [10.556, 2.859, 4.156], [3.987, 3.933, 5.825], [5.144, 1.785, 0.914], [5.019, 7.884, 10.336], [3.565, 4.438, 8.481], [9.827, 5.122, 5.292], [5.684, 1.589, 3.888], [0.21, 0.81, 6.274], [10.424, 0.178, 4.127], [6.322, 6.961, 7.288]], "Ti": [[6.875, 1.135, 5.685], [8.923, 6.615, 4.262], [8.132, 7.48, 7.498], [2.99, 7.875, 9.827], [0.439, 1.255, 4.38], [0.387, 5.186, 9.778], [3.713, 5.796, 0.948], [9.749, 7.981, 10.331], [6.494, 11.081, 8.046], [6.402, 5.668, 2.808], [8.48, 8.059, 1.728], [8.787, 3.443, 4.425], [9.963, 4.736, 7.786]]}}, "structure_relaxed_by_dft": {"cubic_cell_side_angstrom": 11.538, "positions_angstrom": {"Ba": [[8.869, 0.883, 10.618], [2.669, 2.596, 10.321], [9.754, 10.46, 6.38], [3.101, 6.744, 4.923], [6.004, 4.386, 7.613], [3.443, 3.153, 3.253], [2.818, 11.059, 6.796], [4.99, 10.697, 11.457], [5.985, 9.625, 3.605], [0.664, 7.424, 1.545], [9.796, 4.314, 0.799]], "Nb": [[2.631, 3.837, 7.031], [2.204, 10.337, 2.942], [0.269, 7.924, 8.141], [6.468, 1.94, 2.239], [5.162, 8.478, 7.45], [6.55, 7.194, 11.172], [0.102, 4.386, 4.936], [8.909, 11.529, 2.938], [0.353, 0.728, 0.871], [1.218, 10.466, 10.13], [0.19, 1.875, 7.81], [5.909, 3.54, 11.302]], "O": [[0.419, 5.295, 3.45], [1.874, 9.149, 8.621], [10.615, 6.452, 10.71], [7.906, 7.612, 9.871], [8.738, 7.68, 5.823], [6.787, 11.378, 9.716], [1.507, 6.707, 9.229], [5.338, 5.73, 4.099], [0.838, 10.215, 1.708], [4.604, 8.88, 5.755], [5.432, 0.516, 6.593], [6.361, 5.282, 10.625], [7.58, 2.809, 0.35], [11.423, 8.899, 9.908], [1.805, 11.411, 4.47], [5.372, 6.557, 1.35], [7.843, 0.568, 7.184], [2.25, 8.591, 3.44], [9.781, 8.276, 8.308], [6.882, 8.712, 0.852], [5.551, 2.709, 9.759], [8.15, 4.94, 3.48], [4.781, 10.113, 8.384], [1.327, 0.276, 8.861], [7.385, 7.354, 3.377], [7.605, 2.927, 5.715], [2.012, 0.321, 11.451], [3.919, 10.672, 2.35], [7.683, 11.41, 4.638], [9.967, 0.486, 1.491], [10.7, 3.263, 6.82], [11.17, 11.089, 10.965], [9.905, 7.22, 2.96], [2.759, 6.955, 11.426], [7.189, 0.188, 1.835], [11.437, 2.259, 0.049], [1.072, 1.375, 2.571], [6.077, 3.92, 2.125], [2.74, 9.442, 10.866], [2.36, 2.017, 7.411], [10.359, 1.064, 8.593], [4.066, 4.133, 0.307], [8.035, 6.431, 0.945], [11.121, 6.05, 7.866], [0.925, 3.628, 8.689], [9.677, 8.675, 0.474], [0.411, 8.624, 6.507], [8.323, 2.191, 3.116], [1.039, 4.722, 11.294], [1.407, 5.156, 6.157], [2.878, 5.671, 2.44], [3.756, 7.444, 8.071], [8.69, 9.703, 2.85], [8.388, 5.628, 7.723], [10.077, 4.208, 9.532], [1.387, 2.844, 4.907], [7.145, 9.351, 7.543], [10.552, 2.848, 4.175], [3.984, 3.932, 5.802], [5.123, 1.802, 0.915], [5.023, 7.882, 10.331], [3.555, 4.439, 8.455], [9.804, 5.116, 5.283], [5.685, 1.633, 3.887], [0.215, 0.789, 6.261], [10.412, 0.179, 4.116], [6.333, 6.957, 7.315]], "Ti": [[6.87, 1.136, 5.687], [8.893, 6.611, 4.277], [8.132, 7.456, 7.539], [2.996, 7.883, 9.822], [0.426, 1.261, 4.378], [0.408, 5.17, 9.774], [3.702, 5.824, 0.932], [9.779, 7.957, 10.349], [6.493, 11.073, 8.035], [6.397, 5.688, 2.786], [8.487, 8.058, 1.75], [8.778, 3.45, 4.426], [9.957, 4.689, 7.83]]}}, "run_times": ["melt and quench on the learned potential PET-MAD-S 1.6 (with VASP's single points, to correct its pressure), 6 runs (96 to 103 atoms): 4,205 to 12,384 s each on 4 vCPUs (AMD EPYC, Intel Xeon).", "r²SCAN+rVV10 relaxation in VASP, 6 runs (96 to 103 atoms): 880 to 5,901 s each on 16 vCPUs (AMD EPYC, Intel Xeon).", "r²SCAN response to a field in VASP, 4 runs (96 to 103 atoms): 2,059 to 3,053 s each on 16 vCPUs (AMD EPYC, Intel Xeon).", "r²SCAN+rVV10 force constants in VASP, 4 runs (96 to 103 atoms): 1,204 to 1,757 s each on 16 vCPUs (AMD EPYC).", "r²SCAN+rVV10 elastic constants in VASP, 6 runs (96 to 103 atoms): 916 to 2,498 s each on 16 vCPUs (AMD EPYC, Intel Xeon).", "HSE06 levels in VASP, 4 runs (96 to 103 atoms): 322 to 559 s each on 16 vCPUs (AMD EPYC, Intel Xeon).", "r²SCAN optical spectrum in VASP, 4 runs (96 to 103 atoms): 813 to 975 s each on 16 vCPUs (AMD EPYC, Intel Xeon).", "r²SCAN response to a field in VASP (again, by damped steps, as the Born charges had missed their sum rule) (103 atoms): 2,723 s on 16 vCPUs (Intel Xeon)."]}